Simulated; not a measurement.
{"material": "amorphous Zn₀.₇Ti₀.₃O₁.₃ on 4H-SiC", "family": "amorphous insulators on GaN and silicon carbide", "design": {"channel": "4H-SiC", "host": "Zn", "guest": "Ti", "share": 0.3, "nitrogen": 0}, "what": "one periodic stack of amorphous Zn₀.₇Ti₀.₃O₁.₃ and 4H-SiC(0001), with two interfaces", "formula": "Ti15Zn35C120H24O77Si120", "method": "Quenched from the melt with the learned potential PET-MAD, and partly relaxed in r²SCAN with the channel's inner planes held. The barriers use this stack's line-up, HSE06 edges for the channel, and dielectric-dependent PBE0 edges for the vibrating glass. The channel is two mirrored halves, whose backs are capped with hydrogen and face each other across a gap.", "check_against_measurements": {"summary": "Barriers for holes were compared with 18 photoemission values from three groups, mostly of simple oxides on GaN. A change of insulator within one group's values was 0.63 eV off, against 1.03 eV for predicting no change, but among the metal oxides alone it was hardly better than predicting no change. Barriers for electrons failed the same check (1.6 eV off, no better than no change), and oxynitrides, the interface's own dipole and the other properties are unchecked.", "properties": {"barrier for holes": {"bar": "missed, with an error in a change of 0.63 eV, where 0.5 was allowed and predicting no change gives 1.03", "least_change_taken_as_resolved": "0.65 eV"}}, "failed": {"barrier for electrons": "an error in a change of 1.63 eV, against a bar of 0.50 and 1.60 for predicting no change"}}, "known_limit": "Against 12 measured cases on GaN and SiC, ten of this method's conduction edges were within about 0.8 eV, as often high as low. MgO's was about 3 eV too low, and that of an oxide of Al and Ti 1.5 eV too high. So a change in the barrier for electrons between insulators was no better than predicting none.", "caveats": ["By our own rule, a cell is partly crystallised if its cations' strongest Bragg peak is over half a perfect crystal's. Glassy ones have 0.15 to 0.4 of it, and some lie between.", "The hybrid's gaps of these glasses can miss those of real films by about 2 eV either way. Silica's is 9.9 eV against a measured 8.9 (Afanas'ev and Stesmans, 2000), and MgO's barriers on GaN are 2.3 eV for holes and 0.1 for electrons, against a measured 1.2 and 2.8 (Supardan and colleagues, 2019)."], "quench_ps": 14.7, "partly_crystallised": false, "strongest_bragg_peak_of_the_cations": 0.475, "barriers_ev": {"electrons": -0.638, "holes": 1.929}, "r2scan_gap_at_one_k_point_ev": 1.866, "largest_force_left_ev_angstrom": 0.3, "structure_from_learned_potential": {"lattice_angstrom": [[9.228, 5.328, 0.0], [-9.228, 5.328, 0.0], [0.0, 0.0, 45.305]], "sites_fractional": [["Si", 0.999, 0.5014, 0.6042], ["Si", 0.1634, 0.8339, 0.606], ["Si", 0.9974, 0.0018, 0.604], ["Si", 0.1654, 0.3326, 0.603], ["Si", 0.331, 0.6675, 0.6052], ["Si", 0.3318, 0.1668, 0.6048], ["Si", 0.4954, 0.498, 0.6049], ["Si", 0.6636, 0.8348, 0.6051], ["Si", 0.5001, 0.003, 0.6062], ["Si", 0.6685, 0.3358, 0.6055], ["Si", 0.8306, 0.6693, 0.6053], ["Si", 0.8318, 0.1677, 0.6042], ["C", 0.1655, 0.6687, 0.5914], ["C", 0.3317, 1.0, 0.5921], ["C", 0.1663, 0.1666, 0.5903], ["C", 0.3313, 0.501, 0.5905], ["C", 0.4975, 0.8349, 0.5917], ["C", 0.4994, 0.3331, 0.5915], ["C", 0.6629, 0.6666, 0.5917], ["C", 0.8307, 0.0004, 0.5907], ["C", 0.6661, 0.1681, 0.591], ["C", 0.8329, 0.5029, 0.5913], ["C", 0.9983, 0.8349, 0.5911], ["C", 0.9988, 0.3341, 0.5906], ["Si", 0.1666, 0.6673, 0.5496], ["Si", 0.333, 0.9998, 0.5498], ["Si", 0.1668, 0.1664, 0.5489], ["Si", 0.3332, 0.5004, 0.5491], ["Si", 0.4995, 0.8337, 0.5497], ["Si", 0.5, 0.3331, 0.5496], ["Si", 0.6659, 0.6666, 0.5497], ["Si", 0.8326, 0.9998, 0.5492], ["Si", 0.6664, 0.1668, 0.5495], ["Si", 0.8332, 0.5006, 0.5495], ["Si", 0.9998, 0.8335, 0.5495], ["Si", 0.9996, 0.3335, 0.549], ["C", 0.1667, 0.5, 0.5355], ["C", 0.3333, 0.8333, 0.5355], ["C", 0.1667, 1.0, 0.5355], ["C", 0.3333, 0.3333, 0.5355], ["C", 0.5, 0.6667, 0.5355], ["C", 0.5, 0.1667, 0.5355], ["C", 0.6667, 0.5, 0.5355], ["C", 0.8333, 0.8333, 0.5355], ["C", 0.6667, 1.0, 0.5355], ["C", 0.8333, 0.3333, 0.5355], ["C", 0.0, 0.6667, 0.5355], ["C", 0.0, 0.1667, 0.5355], ["Si", 0.1667, 0.5, 0.4937], ["Si", 0.3333, 0.8333, 0.4937], ["Si", 0.1667, 1.0, 0.4937], ["Si", 0.3333, 0.3333, 0.4937], ["Si", 0.5, 0.6667, 0.4937], ["Si", 0.5, 0.1667, 0.4937], ["Si", 0.6667, 0.5, 0.4937], ["Si", 0.8333, 0.8333, 0.4937], ["Si", 0.6667, 1.0, 0.4937], ["Si", 0.8333, 0.3333, 0.4937], ["Si", 0.0, 0.6667, 0.4937], ["Si", 0.0, 0.1667, 0.4937], ["C", 0.1667, 0.6667, 0.4798], ["C", 0.3333, 0.0, 0.4798], ["C", 0.1667, 0.1667, 0.4798], ["C", 0.3333, 0.5, 0.4798], ["C", 0.5, 0.8333, 0.4798], ["C", 0.5, 0.3333, 0.4798], ["C", 0.6667, 0.6667, 0.4798], ["C", 0.8333, 0.0, 0.4798], ["C", 0.6667, 0.1667, 0.4798], ["C", 0.8333, 0.5, 0.4798], ["C", 0.0, 0.8333, 0.4798], ["C", 0.0, 0.3333, 0.4798], ["Si", 0.1667, 0.6667, 0.4381], ["Si", 0.3333, 0.0, 0.4381], ["Si", 0.1667, 0.1667, 0.4381], ["Si", 0.3333, 0.5, 0.4381], ["Si", 0.5, 0.8333, 0.4381], ["Si", 0.5, 0.3333, 0.4381], ["Si", 0.6667, 0.6667, 0.4381], ["Si", 0.8333, 0.0, 0.4381], ["Si", 0.6667, 0.1667, 0.4381], ["Si", 0.8333, 0.5, 0.4381], ["Si", 0.0, 0.8333, 0.4381], ["Si", 0.0, 0.3333, 0.4381], ["C", 1.0, 0.5, 0.4244], ["C", 0.1667, 0.8333, 0.4244], ["C", 0.0, 0.0, 0.4244], ["C", 0.1667, 0.3333, 0.4244], ["C", 0.3333, 0.6667, 0.4244], ["C", 0.3333, 0.1667, 0.4244], ["C", 0.5, 0.5, 0.4244], ["C", 0.6667, 0.8333, 0.4244], ["C", 0.5, 1.0, 0.4244], ["C", 0.6667, 0.3333, 0.4244], ["C", 0.8333, 0.6667, 0.4244], ["C", 0.8333, 0.1667, 0.4244], ["Si", 1.0, 0.5, 0.3826], ["Si", 0.1667, 0.8333, 0.3826], ["Si", 0.0, 0.0, 0.3826], ["Si", 0.1667, 0.3333, 0.3826], ["Si", 0.3333, 0.6667, 0.3826], ["Si", 0.3333, 0.1667, 0.3826], ["Si", 0.5, 0.5, 0.3826], ["Si", 0.6667, 0.8333, 0.3826], ["Si", 0.5, 1.0, 0.3826], ["Si", 0.6667, 0.3333, 0.3826], ["Si", 0.8333, 0.6667, 0.3826], ["Si", 0.8333, 0.1667, 0.3826], ["C", 0.1667, 0.6667, 0.3687], ["C", 0.3333, 0.0, 0.3687], ["C", 0.1667, 0.1667, 0.3687], ["C", 0.3333, 0.5, 0.3687], ["C", 0.5, 0.8333, 0.3687], ["C", 0.5, 0.3333, 0.3687], ["C", 0.6667, 0.6667, 0.3687], ["C", 0.8333, 0.0, 0.3687], ["C", 0.6667, 0.1667, 0.3687], ["C", 0.8333, 0.5, 0.3687], ["C", 0.0, 0.8333, 0.3687], ["C", 0.0, 0.3333, 0.3687], ["H", 0.1667, 0.6667, 0.345], ["H", 0.3333, 0.0, 0.345], ["H", 0.1667, 0.1667, 0.345], ["H", 0.3333, 0.5, 0.345], ["H", 0.5, 0.8333, 0.345], ["H", 0.5, 0.3333, 0.345], ["H", 0.6667, 0.6667, 0.345], ["H", 0.8333, 0.0, 0.345], ["H", 0.6667, 0.1667, 0.345], ["H", 0.8333, 0.5, 0.345], ["H", 0.0, 0.8333, 0.345], ["H", 0.0, 0.3333, 0.345], ["Si", 0.0011, 0.5031, 0.9997], ["Si", 0.1636, 0.8359, 0.0002], ["Si", 0.001, 0.0058, 0.0009], ["Si", 0.1661, 0.3362, 0.0006], ["Si", 0.3359, 0.6739, 0.9994], ["Si", 0.3319, 0.1713, 0.0005], ["Si", 0.501, 0.5032, 0.9996], ["Si", 0.6667, 0.8396, 0.9999], ["Si", 0.5, 0.0029, 0.9999], ["Si", 0.6678, 0.3363, 0.9984], ["Si", 0.8362, 0.6729, 0.0001], ["Si", 0.8346, 0.1708, 0.9999], ["C", 0.1674, 0.671, 0.0135], ["C", 0.332, 0.0029, 0.0134], ["C", 0.1668, 0.1709, 0.0147], ["C", 0.3337, 0.5044, 0.013], ["C", 0.5007, 0.8371, 0.0143], ["C", 0.5004, 0.3358, 0.0135], ["C", 0.6679, 0.6715, 0.0132], ["C", 0.8339, 0.0037, 0.0141], ["C", 0.6672, 0.1697, 0.0133], ["C", 0.8343, 0.5042, 0.0133], ["C", 0.0004, 0.8384, 0.0143], ["C", 0.0002, 0.3367, 0.014], ["Si", 0.1668, 0.6674, 0.0553], ["Si", 0.3331, 0.0004, 0.0554], ["Si", 0.1667, 0.1674, 0.056], ["Si", 0.3334, 0.5008, 0.0552], ["Si", 0.5001, 0.8339, 0.0556], ["Si", 0.5002, 0.3337, 0.0552], ["Si", 0.6669, 0.6675, 0.0552], ["Si", 0.8332, 0.0005, 0.0556], ["Si", 0.6668, 0.1673, 0.0551], ["Si", 0.8333, 0.5005, 0.0551], ["Si", 0.0, 0.834, 0.0558], ["Si", 0.9998, 0.3338, 0.0556], ["C", 0.1667, 0.5, 0.0693], ["C", 0.3333, 0.8333, 0.0693], ["C", 0.1667, 1.0, 0.0693], ["C", 0.3333, 0.3333, 0.0693], ["C", 0.5, 0.6667, 0.0693], ["C", 0.5, 0.1667, 0.0693], ["C", 0.6667, 0.5, 0.0693], ["C", 0.8333, 0.8333, 0.0693], ["C", 0.6667, 1.0, 0.0693], ["C", 0.8333, 0.3333, 0.0693], ["C", 0.0, 0.6667, 0.0693], ["C", 0.0, 0.1667, 0.0693], ["Si", 0.1667, 0.5, 0.1112], ["Si", 0.3333, 0.8333, 0.1112], ["Si", 0.1667, 1.0, 0.1112], ["Si", 0.3333, 0.3333, 0.1112], ["Si", 0.5, 0.6667, 0.1112], ["Si", 0.5, 0.1667, 0.1112], ["Si", 0.6667, 0.5, 0.1112], ["Si", 0.8333, 0.8333, 0.1112], ["Si", 0.6667, 1.0, 0.1112], ["Si", 0.8333, 0.3333, 0.1112], ["Si", 0.0, 0.6667, 0.1112], ["Si", 0.0, 0.1667, 0.1112], ["C", 0.1667, 0.6667, 0.1251], ["C", 0.3333, 0.0, 0.1251], ["C", 0.1667, 0.1667, 0.1251], ["C", 0.3333, 0.5, 0.1251], ["C", 0.5, 0.8333, 0.1251], ["C", 0.5, 0.3333, 0.1251], ["C", 0.6667, 0.6667, 0.1251], ["C", 0.8333, 0.0, 0.1251], ["C", 0.6667, 0.1667, 0.1251], ["C", 0.8333, 0.5, 0.1251], ["C", 0.0, 0.8333, 0.1251], ["C", 0.0, 0.3333, 0.1251], ["Si", 0.1667, 0.6667, 0.1667], ["Si", 0.3333, 0.0, 0.1667], ["Si", 0.1667, 0.1667, 0.1667], ["Si", 0.3333, 0.5, 0.1667], ["Si", 0.5, 0.8333, 0.1667], ["Si", 0.5, 0.3333, 0.1667], ["Si", 0.6667, 0.6667, 0.1667], ["Si", 0.8333, 0.0, 0.1667], ["Si", 0.6667, 0.1667, 0.1667], ["Si", 0.8333, 0.5, 0.1667], ["Si", 0.0, 0.8333, 0.1667], ["Si", 0.0, 0.3333, 0.1667], ["C", 1.0, 0.5, 0.1805], ["C", 0.1667, 0.8333, 0.1805], ["C", 0.0, 0.0, 0.1805], ["C", 0.1667, 0.3333, 0.1805], ["C", 0.3333, 0.6667, 0.1805], ["C", 0.3333, 0.1667, 0.1805], ["C", 0.5, 0.5, 0.1805], ["C", 0.6667, 0.8333, 0.1805], ["C", 0.5, 1.0, 0.1805], ["C", 0.6667, 0.3333, 0.1805], ["C", 0.8333, 0.6667, 0.1805], ["C", 0.8333, 0.1667, 0.1805], ["Si", 1.0, 0.5, 0.2223], ["Si", 0.1667, 0.8333, 0.2223], ["Si", 0.0, 0.0, 0.2223], ["Si", 0.1667, 0.3333, 0.2223], ["Si", 0.3333, 0.6667, 0.2223], ["Si", 0.3333, 0.1667, 0.2223], ["Si", 0.5, 0.5, 0.2223], ["Si", 0.6667, 0.8333, 0.2223], ["Si", 0.5, 1.0, 0.2223], ["Si", 0.6667, 0.3333, 0.2223], ["Si", 0.8333, 0.6667, 0.2223], ["Si", 0.8333, 0.1667, 0.2223], ["C", 0.1667, 0.6667, 0.2362], ["C", 0.3333, 0.0, 0.2362], ["C", 0.1667, 0.1667, 0.2362], ["C", 0.3333, 0.5, 0.2362], ["C", 0.5, 0.8333, 0.2362], ["C", 0.5, 0.3333, 0.2362], ["C", 0.6667, 0.6667, 0.2362], ["C", 0.8333, 0.0, 0.2362], ["C", 0.6667, 0.1667, 0.2362], ["C", 0.8333, 0.5, 0.2362], ["C", 0.0, 0.8333, 0.2362], ["C", 0.0, 0.3333, 0.2362], ["H", 0.1667, 0.6667, 0.2598], ["H", 0.3333, 0.0, 0.2598], ["H", 0.1667, 0.1667, 0.2598], ["H", 0.3333, 0.5, 0.2598], ["H", 0.5, 0.8333, 0.2598], ["H", 0.5, 0.3333, 0.2598], ["H", 0.6667, 0.6667, 0.2598], ["H", 0.8333, 0.0, 0.2598], ["H", 0.6667, 0.1667, 0.2598], ["H", 0.8333, 0.5, 0.2598], ["H", 0.0, 0.8333, 0.2598], ["H", 0.0, 0.3333, 0.2598], ["Zn", 0.1567, 0.0001, 0.6644], ["O", 0.9054, 0.5276, 0.694], ["Zn", 0.4545, 0.539, 0.9271], ["O", 0.448, 0.6937, 0.9094], ["O", 0.1579, 0.1848, 0.6869], ["O", 0.841, 0.017, 0.688], ["Zn", 0.4838, 0.6846, 0.6667], ["Zn", 0.6879, 0.5019, 0.9442], ["O", 0.6161, 0.9296, 0.757], ["O", 0.6725, 0.3403, 0.963], ["O", 0.8457, 0.1709, 0.9637], ["O", 0.151, 0.5121, 0.7358], ["O", 0.6139, 0.6305, 0.7931], ["O", 0.0044, 0.012, 0.9643], ["O", 0.7245, 0.1576, 0.7974], ["Ti", 0.8627, 0.2978, 0.8247], ["Zn", 0.161, 0.4951, 0.6623], ["O", 0.2688, 0.7492, 0.7901], ["Zn", 0.3165, 0.1563, 0.8191], ["O", 0.5214, 0.1698, 0.7535], ["O", 0.9679, 0.732, 0.9039], ["Zn", 0.3575, 0.1836, 0.7283], ["O", 0.4633, 0.3179, 0.6919], ["O", 0.4752, 0.335, 0.7989], ["O", 0.6836, 0.8107, 0.8707], ["O", 0.3345, 0.8644, 0.9171], ["O", 0.6308, 0.482, 0.7452], ["Ti", 0.6073, 0.7923, 0.7287], ["Zn", 0.5067, 0.0139, 0.7229], ["Zn", 0.5109, 0.1832, 0.6645], ["O", 0.3089, 0.3324, 0.9144], ["Ti", 0.4577, 0.4603, 0.7713], ["O", 0.6619, 0.9927, 0.9161], ["O", 0.6749, 0.3369, 0.6413], ["Zn", 0.3492, 0.861, 0.8269], ["Zn", 0.653, 0.0013, 0.6677], ["O", 0.3256, 0.6604, 0.6415], ["O", 0.4737, 0.4842, 0.6409], ["Zn", 0.8163, 0.8218, 0.6672], ["O", 0.9752, 0.4926, 0.8466], ["O", 0.65, 0.1903, 0.6955], ["O", 0.9964, 0.1741, 0.9178], ["Ti", 0.1204, 0.6226, 0.8716], ["Zn", 0.1289, 0.2489, 0.7798], ["O", 0.7339, 0.3801, 0.8152], ["O", 0.508, 0.0155, 0.6422], ["O", 0.1539, 0.2979, 0.8587], ["O", 0.3187, 0.16, 0.8618], ["O", 0.5118, 0.5045, 0.9641], ["O", 0.8317, 0.678, 0.6413], ["O", 0.0142, 0.5041, 0.9639], ["O", 0.1527, 0.8331, 0.6424], ["O", 0.5293, 0.8674, 0.7002], ["Ti", 0.9861, 0.8357, 0.9357], ["O", 0.8465, 0.3811, 0.7509], ["O", 0.0189, 0.6969, 0.7453], ["O", 0.0038, 0.8749, 0.6935], ["O", 0.0933, 0.5336, 0.9076], ["Zn", 0.1566, 0.3399, 0.7211], ["O", 0.6468, 0.5731, 0.9091], ["O", 0.8385, 0.1702, 0.6408], ["Ti", 0.7751, 0.7229, 0.8864], ["Zn", 0.7002, 0.9708, 0.8468], ["Zn", 0.7833, 0.6688, 0.7651], ["Zn", 0.5883, 0.5137, 0.7055], ["Zn", 0.0083, 0.3579, 0.9369], ["O", 0.6659, 0.8604, 0.9637], ["O", 0.019, 0.3255, 0.8046], ["Zn", 0.1702, 0.6716, 0.9403], ["Zn", 0.8802, 0.5819, 0.8269], ["Zn", 0.1646, 0.9607, 0.8762], ["O", 0.265, 0.6103, 0.8543], ["O", 0.1627, 0.3236, 0.6394], ["O", 0.3011, 0.4605, 0.7916], ["O", 0.0052, 0.329, 0.6873], ["O", 0.1276, 0.0839, 0.8017], ["O", 0.3115, 0.1639, 0.964], ["O", 0.9961, 0.0128, 0.6402], ["O", 0.3061, 0.3113, 0.7466], ["O", 0.6388, 0.6965, 0.6923], ["O", 0.0009, 0.5025, 0.6406], ["Zn", 0.1986, 0.4484, 0.8283], ["O", 0.3173, 0.0041, 0.7109], ["Ti", 0.983, 0.516, 0.7299], ["Zn", 0.4709, 0.691, 0.8654], ["O", 0.4881, 0.9946, 0.9641], ["Ti", 0.3335, 0.3441, 0.6676], ["Ti", 0.8061, 0.0108, 0.9376], ["O", 0.9918, 0.1545, 0.7469], ["Zn", 0.812, 0.0895, 0.7681], ["O", 0.9876, 0.9631, 0.8579], ["Ti", 0.3199, 0.323, 0.8733], ["Zn", 0.6009, 0.8113, 0.7941], ["Zn", 0.825, 0.3408, 0.6693], ["Ti", 0.4801, 0.8459, 0.9328], ["O", 0.5167, 0.8364, 0.8301], ["O", 0.6607, 0.8387, 0.6413], ["O", 0.3158, 0.4807, 0.6876], ["O", 0.7883, 0.8232, 0.7422], ["Zn", 0.9785, 0.1368, 0.8747], ["O", 0.8523, 0.8776, 0.9188], ["O", 0.3285, 0.168, 0.6418], ["Zn", 0.9481, 0.9864, 0.7219], ["O", 0.161, 0.3223, 0.9642], ["Zn", 0.1029, 0.7507, 0.7846], ["Zn", 0.6738, 0.324, 0.7285], ["Zn", 0.3304, 0.0102, 0.9428], ["Ti", 0.9864, 0.1668, 0.6681], ["Zn", 0.1339, 0.8519, 0.7197], ["O", 0.7719, 0.6305, 0.8517], ["O", 0.4497, 0.4898, 0.856], ["Zn", 0.2885, 0.6135, 0.7666], ["O", 0.1487, 0.8327, 0.9632], ["O", 0.9397, 0.7539, 0.7998], ["Zn", 0.5973, 0.516, 0.8285], ["O", 0.8315, 0.1684, 0.8549], ["O", 0.185, 0.8138, 0.8557], ["O", 0.4652, 0.6289, 0.7461], ["O", 0.1573, 0.0179, 0.918], ["O", 0.8491, 0.6864, 0.9636], ["Ti", 0.9637, 0.9332, 0.8181], ["Zn", 0.9854, 0.6668, 0.6622], ["Ti", 0.5833, 0.2128, 0.793], ["O", 0.3435, 0.6895, 0.9633], ["O", 0.4371, 0.0686, 0.8131], ["O", 0.8166, 0.9545, 0.8065], ["Ti", 0.169, 0.1843, 0.9381]]}, "structure_after_r2scan": {"lattice_angstrom": [[9.228, 5.328, 0.0], [-9.228, 5.328, 0.0], [0.0, 0.0, 45.305]], "sites_fractional": [["Si", 0.9991, 0.4989, 0.6045], ["Si", 0.1625, 0.8292, 0.6061], ["Si", 0.9972, 0.9993, 0.6041], ["Si", 0.1651, 0.3293, 0.6034], ["Si", 0.3316, 0.6644, 0.6054], ["Si", 0.3304, 0.1629, 0.6047], ["Si", 0.4953, 0.4945, 0.6045], ["Si", 0.6633, 0.8316, 0.6053], ["Si", 0.4989, 0.9986, 0.6059], ["Si", 0.6663, 0.3319, 0.605], ["Si", 0.8303, 0.6659, 0.605], ["Si", 0.8321, 0.1647, 0.6045], ["C", 0.1657, 0.6654, 0.5915], ["C", 0.3307, 0.9965, 0.5921], ["C", 0.1654, 0.1638, 0.5905], ["C", 0.3309, 0.4978, 0.5907], ["C", 0.4977, 0.8318, 0.5917], ["C", 0.498, 0.3296, 0.5912], ["C", 0.6627, 0.664, 0.5917], ["C", 0.8305, 0.9978, 0.591], ["C", 0.6659, 0.1649, 0.5912], ["C", 0.8325, 0.4997, 0.5914], ["C", 0.9981, 0.8325, 0.5912], ["C", 0.9986, 0.3317, 0.591], ["Si", 0.1667, 0.6667, 0.5496], ["Si", 0.3327, 0.9991, 0.5498], ["Si", 0.1666, 0.166, 0.549], ["Si", 0.3329, 0.4998, 0.5492], ["Si", 0.4995, 0.8331, 0.5497], ["Si", 0.4995, 0.3324, 0.5494], ["Si", 0.6658, 0.6662, 0.5496], ["Si", 0.8325, 0.9994, 0.5493], ["Si", 0.6665, 0.1662, 0.5495], ["Si", 0.8332, 0.5, 0.5495], ["Si", 0.9998, 0.8333, 0.5495], ["Si", 0.9996, 0.3331, 0.5492], ["C", 0.1667, 0.5, 0.5355], ["C", 0.3333, 0.8333, 0.5355], ["C", 0.1667, 1.0, 0.5355], ["C", 0.3333, 0.3333, 0.5355], ["C", 0.5, 0.6667, 0.5355], ["C", 0.5, 0.1667, 0.5355], ["C", 0.6667, 0.5, 0.5355], ["C", 0.8333, 0.8333, 0.5355], ["C", 0.6667, 1.0, 0.5355], ["C", 0.8333, 0.3333, 0.5355], ["C", 0.0, 0.6667, 0.5355], ["C", 0.0, 0.1667, 0.5355], ["Si", 0.1667, 0.5, 0.4937], ["Si", 0.3333, 0.8333, 0.4937], ["Si", 0.1667, 1.0, 0.4937], ["Si", 0.3333, 0.3333, 0.4937], ["Si", 0.5, 0.6667, 0.4937], ["Si", 0.5, 0.1667, 0.4937], ["Si", 0.6667, 0.5, 0.4937], ["Si", 0.8333, 0.8333, 0.4937], ["Si", 0.6667, 1.0, 0.4937], ["Si", 0.8333, 0.3333, 0.4937], ["Si", 0.0, 0.6667, 0.4937], ["Si", 0.0, 0.1667, 0.4937], ["C", 0.1667, 0.6667, 0.4798], ["C", 0.3333, 0.0, 0.4798], ["C", 0.1667, 0.1667, 0.4798], ["C", 0.3333, 0.5, 0.4798], ["C", 0.5, 0.8333, 0.4798], ["C", 0.5, 0.3333, 0.4798], ["C", 0.6667, 0.6667, 0.4798], ["C", 0.8333, 0.0, 0.4798], ["C", 0.6667, 0.1667, 0.4798], ["C", 0.8333, 0.5, 0.4798], ["C", 0.0, 0.8333, 0.4798], ["C", 0.0, 0.3333, 0.4798], ["Si", 0.1667, 0.6667, 0.4381], ["Si", 0.3333, 0.0, 0.4381], ["Si", 0.1667, 0.1667, 0.4381], ["Si", 0.3333, 0.5, 0.4381], ["Si", 0.5, 0.8333, 0.4381], ["Si", 0.5, 0.3333, 0.4381], ["Si", 0.6667, 0.6667, 0.4381], ["Si", 0.8333, 0.0, 0.4381], ["Si", 0.6667, 0.1667, 0.4381], ["Si", 0.8333, 0.5, 0.4381], ["Si", 0.0, 0.8333, 0.4381], ["Si", 0.0, 0.3333, 0.4381], ["C", 1.0, 0.5, 0.4244], ["C", 0.1667, 0.8333, 0.4244], ["C", 0.0, 0.0, 0.4244], ["C", 0.1667, 0.3333, 0.4244], ["C", 0.3333, 0.6667, 0.4244], ["C", 0.3333, 0.1667, 0.4244], ["C", 0.5, 0.5, 0.4244], ["C", 0.6667, 0.8333, 0.4244], ["C", 0.5, 1.0, 0.4244], ["C", 0.6667, 0.3333, 0.4244], ["C", 0.8333, 0.6667, 0.4244], ["C", 0.8333, 0.1667, 0.4244], ["Si", 1.0, 0.5, 0.3826], ["Si", 0.1667, 0.8333, 0.3826], ["Si", 0.0, 0.0, 0.3826], ["Si", 0.1667, 0.3333, 0.3826], ["Si", 0.3333, 0.6667, 0.3826], ["Si", 0.3333, 0.1667, 0.3826], ["Si", 0.5, 0.5, 0.3826], ["Si", 0.6667, 0.8333, 0.3826], ["Si", 0.5, 1.0, 0.3826], ["Si", 0.6667, 0.3333, 0.3826], ["Si", 0.8333, 0.6667, 0.3826], ["Si", 0.8333, 0.1667, 0.3826], ["C", 0.1667, 0.6667, 0.3687], ["C", 0.3333, 0.0, 0.3687], ["C", 0.1667, 0.1667, 0.3687], ["C", 0.3333, 0.5, 0.3687], ["C", 0.5, 0.8333, 0.3687], ["C", 0.5, 0.3333, 0.3687], ["C", 0.6667, 0.6667, 0.3687], ["C", 0.8333, 0.0, 0.3687], ["C", 0.6667, 0.1667, 0.3687], ["C", 0.8333, 0.5, 0.3687], ["C", 0.0, 0.8333, 0.3687], ["C", 0.0, 0.3333, 0.3687], ["H", 0.1667, 0.6667, 0.345], ["H", 0.3333, 0.0, 0.345], ["H", 0.1667, 0.1667, 0.345], ["H", 0.3333, 0.5, 0.345], ["H", 0.5, 0.8333, 0.345], ["H", 0.5, 0.3333, 0.345], ["H", 0.6667, 0.6667, 0.345], ["H", 0.8333, 0.0, 0.345], ["H", 0.6667, 0.1667, 0.345], ["H", 0.8333, 0.5, 0.345], ["H", 0.0, 0.8333, 0.345], ["H", 0.0, 0.3333, 0.345], ["Si", 0.002, 0.5002, 0.9995], ["Si", 0.1651, 0.8326, 0.0006], ["Si", 0.0019, 0.0021, 0.0011], ["Si", 0.1677, 0.333, 0.0002], ["Si", 0.3367, 0.6705, 0.9994], ["Si", 0.3332, 0.1683, 0.0006], ["Si", 0.5029, 0.5006, 0.9991], ["Si", 0.6676, 0.8362, 0.0002], ["Si", 0.5011, 0.9995, 0.9997], ["Si", 0.6685, 0.3326, 0.9987], ["Si", 0.837, 0.6696, 0.0007], ["Si", 0.8355, 0.1675, 0.9995], ["C", 0.1683, 0.6677, 0.0135], ["C", 0.3337, 0.0004, 0.0134], ["C", 0.1676, 0.168, 0.0146], ["C", 0.335, 0.5015, 0.0126], ["C", 0.5015, 0.8342, 0.0142], ["C", 0.5014, 0.3337, 0.0135], ["C", 0.6685, 0.6688, 0.0133], ["C", 0.8348, 0.0012, 0.0139], ["C", 0.6682, 0.1664, 0.0131], ["C", 0.8352, 0.5011, 0.0134], ["C", 0.0015, 0.8356, 0.0145], ["C", 0.0012, 0.3337, 0.0136], ["Si", 0.1669, 0.6668, 0.0553], ["Si", 0.3335, 0.0, 0.0554], ["Si", 0.1668, 0.167, 0.0559], ["Si", 0.3336, 0.5002, 0.055], ["Si", 0.5002, 0.8334, 0.0555], ["Si", 0.5003, 0.3333, 0.0552], ["Si", 0.6668, 0.6669, 0.0552], ["Si", 0.8334, 0.0002, 0.0556], ["Si", 0.6669, 0.1666, 0.055], ["Si", 0.8335, 0.4999, 0.0551], ["Si", 0.0002, 0.8336, 0.0559], ["Si", 0.9999, 0.3332, 0.0553], ["C", 0.1667, 0.5, 0.0693], ["C", 0.3333, 0.8333, 0.0693], ["C", 0.1667, 1.0, 0.0693], ["C", 0.3333, 0.3333, 0.0693], ["C", 0.5, 0.6667, 0.0693], ["C", 0.5, 0.1667, 0.0693], ["C", 0.6667, 0.5, 0.0693], ["C", 0.8333, 0.8333, 0.0693], ["C", 0.6667, 1.0, 0.0693], ["C", 0.8333, 0.3333, 0.0693], ["C", 0.0, 0.6667, 0.0693], ["C", 0.0, 0.1667, 0.0693], ["Si", 0.1667, 0.5, 0.1112], ["Si", 0.3333, 0.8333, 0.1112], ["Si", 0.1667, 1.0, 0.1112], ["Si", 0.3333, 0.3333, 0.1112], ["Si", 0.5, 0.6667, 0.1112], ["Si", 0.5, 0.1667, 0.1112], ["Si", 0.6667, 0.5, 0.1112], ["Si", 0.8333, 0.8333, 0.1112], ["Si", 0.6667, 1.0, 0.1112], ["Si", 0.8333, 0.3333, 0.1112], ["Si", 0.0, 0.6667, 0.1112], ["Si", 0.0, 0.1667, 0.1112], ["C", 0.1667, 0.6667, 0.1251], ["C", 0.3333, 0.0, 0.1251], ["C", 0.1667, 0.1667, 0.1251], ["C", 0.3333, 0.5, 0.1251], ["C", 0.5, 0.8333, 0.1251], ["C", 0.5, 0.3333, 0.1251], ["C", 0.6667, 0.6667, 0.1251], ["C", 0.8333, 0.0, 0.1251], ["C", 0.6667, 0.1667, 0.1251], ["C", 0.8333, 0.5, 0.1251], ["C", 0.0, 0.8333, 0.1251], ["C", 0.0, 0.3333, 0.1251], ["Si", 0.1667, 0.6667, 0.1667], ["Si", 0.3333, 0.0, 0.1667], ["Si", 0.1667, 0.1667, 0.1667], ["Si", 0.3333, 0.5, 0.1667], ["Si", 0.5, 0.8333, 0.1667], ["Si", 0.5, 0.3333, 0.1667], ["Si", 0.6667, 0.6667, 0.1667], ["Si", 0.8333, 0.0, 0.1667], ["Si", 0.6667, 0.1667, 0.1667], ["Si", 0.8333, 0.5, 0.1667], ["Si", 0.0, 0.8333, 0.1667], ["Si", 0.0, 0.3333, 0.1667], ["C", 1.0, 0.5, 0.1805], ["C", 0.1667, 0.8333, 0.1805], ["C", 0.0, 0.0, 0.1805], ["C", 0.1667, 0.3333, 0.1805], ["C", 0.3333, 0.6667, 0.1805], ["C", 0.3333, 0.1667, 0.1805], ["C", 0.5, 0.5, 0.1805], ["C", 0.6667, 0.8333, 0.1805], ["C", 0.5, 1.0, 0.1805], ["C", 0.6667, 0.3333, 0.1805], ["C", 0.8333, 0.6667, 0.1805], ["C", 0.8333, 0.1667, 0.1805], ["Si", 1.0, 0.5, 0.2223], ["Si", 0.1667, 0.8333, 0.2223], ["Si", 0.0, 0.0, 0.2223], ["Si", 0.1667, 0.3333, 0.2223], ["Si", 0.3333, 0.6667, 0.2223], ["Si", 0.3333, 0.1667, 0.2223], ["Si", 0.5, 0.5, 0.2223], ["Si", 0.6667, 0.8333, 0.2223], ["Si", 0.5, 1.0, 0.2223], ["Si", 0.6667, 0.3333, 0.2223], ["Si", 0.8333, 0.6667, 0.2223], ["Si", 0.8333, 0.1667, 0.2223], ["C", 0.1667, 0.6667, 0.2362], ["C", 0.3333, 0.0, 0.2362], ["C", 0.1667, 0.1667, 0.2362], ["C", 0.3333, 0.5, 0.2362], ["C", 0.5, 0.8333, 0.2362], ["C", 0.5, 0.3333, 0.2362], ["C", 0.6667, 0.6667, 0.2362], ["C", 0.8333, 0.0, 0.2362], ["C", 0.6667, 0.1667, 0.2362], ["C", 0.8333, 0.5, 0.2362], ["C", 0.0, 0.8333, 0.2362], ["C", 0.0, 0.3333, 0.2362], ["H", 0.1667, 0.6667, 0.2598], ["H", 0.3333, 0.0, 0.2598], ["H", 0.1667, 0.1667, 0.2598], ["H", 0.3333, 0.5, 0.2598], ["H", 0.5, 0.8333, 0.2598], ["H", 0.5, 0.3333, 0.2598], ["H", 0.6667, 0.6667, 0.2598], ["H", 0.8333, 0.0, 0.2598], ["H", 0.6667, 0.1667, 0.2598], ["H", 0.8333, 0.5, 0.2598], ["H", 0.0, 0.8333, 0.2598], ["H", 0.0, 0.3333, 0.2598], ["Zn", 0.1542, 0.9889, 0.663], ["O", 0.8584, 0.4917, 0.6938], ["Zn", 0.4612, 0.5228, 0.9255], ["O", 0.4505, 0.6793, 0.9095], ["O", 0.161, 0.1819, 0.6875], ["O", 0.8562, 0.011, 0.6897], ["Zn", 0.4884, 0.6679, 0.6672], ["Zn", 0.695, 0.4959, 0.9447], ["O", 0.6368, 0.9079, 0.7529], ["O", 0.6732, 0.3322, 0.9632], ["O", 0.8483, 0.1645, 0.963], ["O", 0.1524, 0.4525, 0.7371], ["O", 0.6135, 0.5854, 0.7931], ["O", 0.0052, 0.0043, 0.9643], ["O", 0.7295, 0.1092, 0.7975], ["Ti", 0.8642, 0.2506, 0.8251], ["Zn", 0.1686, 0.4891, 0.6615], ["O", 0.2609, 0.6856, 0.7903], ["Zn", 0.3148, 0.0986, 0.8208], ["O", 0.5343, 0.1265, 0.754], ["O", 0.9819, 0.7249, 0.9065], ["Zn", 0.3784, 0.1498, 0.7266], ["O", 0.4761, 0.3076, 0.6908], ["O", 0.4719, 0.273, 0.7976], ["O", 0.6836, 0.7754, 0.8702], ["O", 0.3335, 0.8531, 0.9167], ["O", 0.6462, 0.4436, 0.7446], ["Ti", 0.6149, 0.7501, 0.727], ["Zn", 0.5092, 0.9671, 0.7245], ["Zn", 0.5089, 0.1692, 0.664], ["O", 0.3168, 0.3165, 0.9132], ["Ti", 0.4659, 0.4056, 0.7729], ["O", 0.661, 0.9771, 0.9155], ["O", 0.668, 0.3295, 0.6408], ["Zn", 0.3464, 0.8045, 0.8255], ["Zn", 0.6451, 0.9882, 0.6686], ["O", 0.3296, 0.6559, 0.6416], ["O", 0.4771, 0.4787, 0.6406], ["Zn", 0.8151, 0.8154, 0.6662], ["O", 0.9736, 0.4476, 0.8466], ["O", 0.6464, 0.1571, 0.6938], ["O", 0.9999, 0.1587, 0.9173], ["Ti", 0.1214, 0.5829, 0.8701], ["Zn", 0.1116, 0.1777, 0.7859], ["O", 0.735, 0.3286, 0.8151], ["O", 0.5045, 0.0054, 0.6419], ["O", 0.1661, 0.2579, 0.8573], ["O", 0.3306, 0.1219, 0.8634], ["O", 0.5183, 0.5028, 0.9635], ["O", 0.8301, 0.6715, 0.6411], ["O", 0.0148, 0.4998, 0.9636], ["O", 0.1485, 0.8218, 0.6424], ["O", 0.5347, 0.8304, 0.6986], ["Ti", 0.9924, 0.8307, 0.9379], ["O", 0.8568, 0.3031, 0.745], ["O", 0.043, 0.6355, 0.7373], ["O", 0.0138, 0.8563, 0.6932], ["O", 0.0984, 0.5137, 0.9075], ["Zn", 0.1751, 0.2904, 0.7258], ["O", 0.6642, 0.5594, 0.9073], ["O", 0.8408, 0.1652, 0.6414], ["Ti", 0.7976, 0.7168, 0.8874], ["Zn", 0.7056, 0.9301, 0.8436], ["Zn", 0.7828, 0.6252, 0.7657], ["Zn", 0.6694, 0.4993, 0.7011], ["Zn", 0.0092, 0.346, 0.9384], ["O", 0.6683, 0.8548, 0.9638], ["O", 0.0231, 0.2832, 0.8052], ["Zn", 0.1686, 0.6615, 0.9395], ["Zn", 0.8723, 0.5279, 0.8255], ["Zn", 0.1762, 0.9224, 0.8793], ["O", 0.2684, 0.5697, 0.8535], ["O", 0.1619, 0.3175, 0.64], ["O", 0.3025, 0.4007, 0.7911], ["O", 0.0019, 0.3338, 0.6877], ["O", 0.1218, 0.0162, 0.8049], ["O", 0.3137, 0.1592, 0.9642], ["O", 0.9955, 0.0087, 0.6408], ["O", 0.3292, 0.2734, 0.7453], ["O", 0.6524, 0.6658, 0.6915], ["O", 0.0014, 0.4982, 0.6412], ["Zn", 0.2083, 0.4103, 0.8272], ["O", 0.326, 0.9652, 0.7121], ["Ti", 0.99, 0.4447, 0.723], ["Zn", 0.4714, 0.6613, 0.866], ["O", 0.4898, 0.9872, 0.9637], ["Ti", 0.3476, 0.3418, 0.6686], ["Ti", 0.8064, 0.0003, 0.9373], ["O", 0.0053, 0.1178, 0.7484], ["Zn", 0.8178, 0.1004, 0.7594], ["O", 0.9947, 0.9267, 0.8615], ["Ti", 0.332, 0.288, 0.8728], ["Zn", 0.618, 0.7864, 0.7899], ["Zn", 0.8172, 0.3262, 0.6659], ["Ti", 0.4788, 0.8328, 0.9327], ["O", 0.5219, 0.7903, 0.8269], ["O", 0.6619, 0.8338, 0.6418], ["O", 0.3237, 0.4758, 0.687], ["O", 0.7926, 0.7807, 0.7423], ["Zn", 0.9893, 0.1036, 0.875], ["O", 0.8534, 0.8645, 0.9188], ["O", 0.324, 0.1606, 0.6418], ["Zn", 0.9496, 0.9498, 0.7234], ["O", 0.1637, 0.3164, 0.9636], ["Zn", 0.0986, 0.6836, 0.778], ["Zn", 0.679, 0.285, 0.7291], ["Zn", 0.3347, 0.0042, 0.9434], ["Ti", 0.9898, 0.1616, 0.6689], ["Zn", 0.1386, 0.8099, 0.7161], ["O", 0.8242, 0.6501, 0.8481], ["O", 0.4617, 0.4595, 0.8564], ["Zn", 0.296, 0.56, 0.7669], ["O", 0.1515, 0.828, 0.9637], ["O", 0.941, 0.6898, 0.7955], ["Zn", 0.6281, 0.549, 0.8332], ["O", 0.8361, 0.1236, 0.855], ["O", 0.1845, 0.7725, 0.8555], ["O", 0.4774, 0.6012, 0.7474], ["O", 0.1634, 0.0091, 0.9187], ["O", 0.8512, 0.682, 0.9641], ["Ti", 0.9576, 0.8578, 0.8229], ["Zn", 0.9729, 0.6498, 0.6632], ["Ti", 0.5808, 0.1609, 0.7942], ["O", 0.3439, 0.6843, 0.9631], ["O", 0.4368, 0.0129, 0.8138], ["O", 0.8189, 0.8852, 0.8105], ["Ti", 0.172, 0.1759, 0.9379]]}, "definitions": "The barrier for holes is the channel's valence edge less the insulator's, and that for electrons is the insulator's conduction edge less the channel's. By our own rule, the glass's valence edge passes over one filled level for every 20 anions, which in oxides usually puts it 0.2 to 0.7 eV under the highest, and with nitrogen can put it further. Its conduction edge passes over up to as many empty levels that are spread over fewer than ten atoms.", "run_times": ["r²SCAN and HSE06 on the channel's crystal (8 atoms): 8 s on 16 vCPUs (Intel Xeon).", "melt, quench and vibrations of the glass with PET-MAD, 6 runs (124 atoms): 2,600 to 3,142 s each on 4 vCPUs (AMD EPYC).", "r²SCAN relaxation of the glass in the DFT code, 6 runs (124 atoms): 195 to 1,601 s each on 16 vCPUs (AMD EPYC, Intel Xeon).", "levels of the glass in the DFT code, once with HSE06 and twice with dielectric-dependent PBE0, 6 runs (124 atoms): 443 to 730 s each on 16 vCPUs (AMD EPYC, Intel Xeon).", "melt and quench of the insulator on the channel with PET-MAD, 10 runs (295 atoms): 630 to 1,746 s each on 16 vCPUs (AMD EPYC, Intel Xeon).", "r²SCAN relaxation of the stack in the DFT code, 10 runs (391 atoms): 179 to 427 s each on 16 vCPUs (AMD EPYC, Intel Xeon)."]}